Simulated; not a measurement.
{"formula": "SrMgIn3", "space_group": "I-4m2", "property": "Bader charges", "method": {"name": "r²SCAN, with Bader's analysis of the density", "program": "our DFT code", "known_error": "In our tests on over 100 crystals, our DFT code's and VASP's mean charges of an element differed by 0.01 e in the median, and by about 0.3 e at most, in perchlorates, where our DFT code's match a calculation with all the electrons."}, "notes": ["Sites are numbered by element in the order of the structure's list, and are given only where an element's atoms differ by 0.05 e or more.", "A Bader charge is not an oxidation state: in a salt it's usually smaller, and in an alloy it also counts how the atoms share the space.", "Our own script averages the atoms' charges, and gives any maximum of the density on a bond between two like atoms of a non-metal or metalloid to those atoms.", "Electrons between the atoms, as in an electride, count as an atom's unless the density has a maximum there."], "caution": "The crystal's structure or ground state is in some doubt; see the notes after the results.", "values": {"mean_charges_e": {"Sr": 1.39, "Mg": 1.41, "In": -0.93}, "charges_of_unlike_sites_e": {"In1": -0.46, "In2": -1.17}, "mean_basin_volumes_Å3": {"Sr": 22.2, "Mg": 8.9, "In": 36.2}}, "structure": {"cell": {"a": 4.7, "c": 12.64}, "sites": [["Sr", "2a", 0, 0, 0], ["Mg", "2c", 0, 0.5, 0.25], ["In", "2d", 0, 0.5, 0.75], ["In", "4e", 0, 0, 0.389]], "relaxed_in": "r²SCAN", "starting_structure": "a calculated one from the Materials Project"}, "ground_state": {"method": "r²SCAN", "program": "our DFT code", "energy_above_hull_meV_per_atom": 0, "magnetic_order": "none"}, "notes_on_the_results": {"notes": ["The remaining notes are on the crystal's structure and ground state.", "Learned potentials relaxed some other structures of this formula and put them higher, and DFT didn't calculate them, so one may still be lower."]}, "run_times": {"this_property": ["Our DFT code, r²SCAN single point with Bader charges (5 atoms, 800 k-points): 11 s on 4 vCPUs (AMD EPYC)."]}}